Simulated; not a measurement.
{"step": "NiCl2* → NiCl* + Cl*", "covered_by": "Si*, 18 in the cell, or 15.6 a nm²", "face": "NiSi₂(111)", "about": "Part of a network of reactions for the thermal atomic layer deposition of NiSi2 on itself. The slab was cut from the crystal at rev-vdW-DF2's lattice (a = 5.437 Å), and is 10.9 Å thick, with its lowest 50% of atoms held and Si outermost. In rev-vdW-DF2 it had the lowest surface energy of 18 endings of 9 low-index faces that aren't polar, each in its smallest cell, at chemical potentials midway between those of the film's equilibria with its two neighbouring solids. In rev-vdW-DF2's tests of this slab with Cl, CO and an adatom, a finer k-mesh than the energies' moved an energy of adsorption by up to 0.02 eV (2.5%), a wider cell (where the site was the same) by 0.009 eV (1.1%), and more held layers by 0.01 eV (1.2%), where the percentages are of those energies' mean size.", "method": "Plane-wave PAW DFT in our DFT code. rev-vdW-DF2 made the structures and vibrations, from starts that learned potentials proposed, and r²SCAN+rVV10, optB88-vdW and RPBE are single points on those structures. optB88-vdW is close kin to rev-vdW-DF2, so their agreement shows little. RPBE has no dispersion, so it binds large fragments too weakly, to the slab and to each other. A star marks what is adsorbed. Energies are electronic, with no zero-point energy unless they say so. PET-MAD ran with D3 dispersion. The slab is Ni36Si72, with its lowest 54 atoms held, in a cell of 1.15 nm² by 30 Å, with a dipole correction. Its k-mesh is 2×2 shifted for structures and 3×3 shifted for energies, which are extrapolated from a Gaussian smearing of 0.2 eV. Each energy had a search for lower electronic states. rev-vdW-DF2's also tested for a magnet, and the other methods have spin only where it found one. In a bond or a structure the slab's atoms are marked (s) and the layer's (l), and z is from the slab's highest atom under the layer alone. Atoms count as bonded within 1.22 times the sum of their covalent radii plus 0.1 Å, and hollows of different stacking aren't told apart. Wavenumbers are with the slab held still, so by the reduced mass the stretch of a bond to one of its atoms is too low, by up to about half where that atom is much the lighter. The layer is held still too, so the stretch of a heavy atom's bond to one of its light atoms can be several times too low. The layer serves as the surface. Its atoms stay near their places in the lowest arrangement found in which all touch the slab, and none of the slab's moves by over about 1.8 Å. Each energy is taken against that layer alone. Whatever the equation names is added to the whole layer. Whether such a layer would form, or last at a process's temperature, isn't tested here. Each reactant and product is at its lowest found, in a cell of its own with the whole layer.", "the_layer_alone_in_rev-vdW-DF2": {"copies_by_their_bonds": {"Si to 1 Ni and 3 Si": 9, "Si to 1 Si": 9}, "contacts_of_bonding_length_between_copies": {"Si–Si": 27}}, "search": "The learned potential PET-MAD began 18 scans and 40 guesses with the bonds half made, and refined the lowest. DFT tried 2 of its lowest paths, and a lower one may exist. Moves between sites are taken to be faster than the step.", "known_errors": ["Against 15 barriers of small molecules on Ru, Rh, Ir and NiAl, derived from measurements (three are those of functionals that match molecular beams, one of them RPBE), the mean absolute error was 0.41 eV (46% of the mean size) in rev-vdW-DF2, 0.50 (55%) in r²SCAN+rVV10, 0.35 (39%) in optB88-vdW and 0.16 (18%) in RPBE. On average rev-vdW-DF2 put the 7 from the gas 0.56 eV (77%) too low, the 5 splittings on the surface 0.29 eV (31%) too low and the 3 recombinations 0.28 eV (22%) too high. In rev-vdW-DF2, 29 differences between them of over 0.2 eV (0.87 on average) were 58% off, and 86% had the right sign. So rev-vdW-DF2 missed our pass mark (0.2 eV and 25%, with differences under 50% off and 85% right in sign). RPBE met it. Trends between faces are barely tested. No measured case had a halogen, a precursor or a large ligand, or was on Mo or a silicide.", "In all 26 whole reactions that were checked against tabulated enthalpies (of metal halides, carbonyls and RuO₄), all four methods put the way from the gaseous precursor to the film too far uphill, by a mean 1.6 to 1.9 eV a molecule (47% to 57% of the mean size). Their spread doesn't show this error, and how it's shared among the steps is unknown.", "That check is of clean faces. Among spectators only two values were checked, water's binding among O on Ru and CO's barrier to burning among O on Rh (with 0.44 of a layer, against the measured 0.5), and the mean absolute error was 0.18 eV (20% of the mean size) in rev-vdW-DF2, 0.33 (37%) in r²SCAN+rVV10, 0.18 (21%) in optB88-vdW and 0.27 (30%) in RPBE. These are too few for a pass.", "A lower arrangement may exist. A fragment that is no step's reactant has seldom had such a start.", "Of 161 random states and tops on covered faces, a search twice as long from another seed found one lower by over 0.1 eV for 29 (18%), by 1.12 eV at most, and only a higher one for 25. It found one for 1 of the 2 that had none.", "In 14 random cases with no spin in the narrower cells, VASP's r²SCAN+rVV10 gave the saddles' heights over their two ends within 0.008 eV of this program's on average (1.0% of their mean size), and 0.04 eV at worst."], "outcome": "The top is a saddle that was converged on DFT's forces, with a negative curvature along its mode. DFT relaxations from its two sides gave the structures before and after it. Those could stop at 0.05 eV/Å, so either may be a shelf and no true minimum.", "top_above_the_reactants_eV": {"covered": {"rev-vdW-DF2": 0.03, "r²SCAN+rVV10": 0.04, "optB88-vdW": 0.02, "RPBE": 0.02, "range": "0.02 eV, of values near zero (0.02 eV without RPBE)"}, "clean": {"rev-vdW-DF2": 0.06, "r²SCAN+rVV10": -0.07, "optB88-vdW": 0.08, "RPBE": -0.04}}, "top_above_the_free_molecule_eV": {"covered": {"rev-vdW-DF2": -3.14, "r²SCAN+rVV10": -2.87, "optB88-vdW": -3.05, "RPBE": -2.13, "range": "1.01 eV, 36% of their mean size (0.27 eV without RPBE)", "signs": "agree"}, "clean": {"rev-vdW-DF2": -3.12, "r²SCAN+rVV10": -2.84, "optB88-vdW": -3.09, "RPBE": -2.18}}, "top_above_the_products_eV": {"covered": {"rev-vdW-DF2": 0.42, "r²SCAN+rVV10": 0.44, "optB88-vdW": 0.42, "RPBE": 0.45, "range": "0.03 eV, 7% of their mean size (0.02 eV without RPBE)"}, "clean": {"rev-vdW-DF2": 0.95, "r²SCAN+rVV10": 1.05, "optB88-vdW": 0.9, "RPBE": 0.94}}, "reaction_energy_eV": {"covered": {"rev-vdW-DF2": -0.39, "r²SCAN+rVV10": -0.4, "optB88-vdW": -0.4, "RPBE": -0.44, "range": "0.05 eV, 12% of their mean size (0.01 eV without RPBE)", "signs": "agree"}, "clean": {"rev-vdW-DF2": -0.89, "r²SCAN+rVV10": -1.12, "optB88-vdW": -0.81, "RPBE": -0.98}}, "rise_of_the_top_from_the_clean_face_eV": {"rev-vdW-DF2": -0.01, "r²SCAN+rVV10": -0.03, "optB88-vdW": 0.04, "RPBE": 0.05, "range": "0.08 eV, of values near zero (0.07 eV without RPBE)", "signs": "too near zero to tell"}, "rates": {"about": "By transition-state theory, at kT/h over the highest in free energy of the top and the two sides, with no tunnelling, diffusion or count of equivalent paths. Where two fragments meet, a constant is per site, and is to be multiplied by both coverages. The adsorbate's atoms vibrate harmonically on a rigid slab, with imaginary modes and those under 50 cm⁻¹ raised to that, which understates the entropy of what is loosely bound. They leave out the layer's own vibrations and the entropy of its arrangements.", "°C": [200, 300, 400], "forward": {"rev-vdW-DF2_zero_point_change_to_the_top_eV": 0.0, "rev-vdW-DF2_prefactor_over_the_top_at_300_°C_per_s": "2.1e+12", "log10_rate_constant_per_s": {"rev-vdW-DF2": [12.0, 12.1, 12.1], "r²SCAN+rVV10": [11.9, 12.0, 12.1], "optB88-vdW": [12.1, 12.1, 12.2], "RPBE": [12.2, 12.2, 12.2], "range": [0.3, 0.2, 0.1], "range_without_RPBE": [0.2, 0.1, 0.1]}}, "backward": {"rev-vdW-DF2_zero_point_change_to_the_top_eV": -0.01, "rev-vdW-DF2_prefactor_over_the_top_at_300_°C_per_s": "2.8e+12", "log10_rate_constant_per_s": {"rev-vdW-DF2": [8.1, 8.9, 9.4], "r²SCAN+rVV10": [7.9, 8.7, 9.3], "optB88-vdW": [8.0, 8.8, 9.4], "RPBE": [7.7, 8.6, 9.1], "range": [0.4, 0.3, 0.3], "range_without_RPBE": [0.2, 0.2, 0.1]}}, "from_the_gas": {"about": "Of an ideal gas that is trapped at every collision, and then either leaves or takes this step, on 15 sites a nm².", "collisions_per_site_and_s_at_10_Pa": [7100.0, 6400.0, 5900.0], "log10_chance_per_collision": {"rev-vdW-DF2": [0.0, 0.0, 0.0], "r²SCAN+rVV10": [0.0, 0.0, 0.0], "optB88-vdW": [0.0, 0.0, 0.0], "RPBE": [0.0, 0.0, 0.0], "range": [0.0, 0.0, 0.0], "range_without_RPBE": [0.0, 0.0, 0.0]}}}, "in_rev-vdW-DF2": {"apart": {"NiCl2*": "Ni to 4 Si; Cl to 1 Si (×2)", "NiCl*": "Ni to 4 Si; Cl to 1 Si", "Cl*": "Cl to 1 Si"}, "along_the_path": {"before": {"eV_against_the_top_on_the_structures_mesh": -0.03, "parting_Ni1–Cl2_Å": 2.41, "bonded": "Ni to 4 Si; Cl to 1 Si (×2)"}, "top": {"eV_against_the_top_on_the_structures_mesh": 0.0, "parting_Ni1–Cl2_Å": 2.73, "bonded": "Ni to 4 Si; Cl to 1 Si (×2)"}, "after": {"eV_against_the_top_on_the_structures_mesh": -0.31, "parting_Ni1–Cl2_Å": 3.83, "bonded": "Ni to 4 Si; Cl to 1 Si (×2)"}}, "at_the_top": {"bonds_to_the_slab_Å": {"Ni1–Si(l)": [2.13, 2.27, 2.35, 2.38], "Cl2–Si(l)": [2.18], "Cl3–Si(l)": [2.27]}, "own_bonds_Å": {"Ni1–Cl3": 2.34}, "bader_charge_e": -1.53, "bader_charges_e": {"Ni1": -0.23, "Cl2": -0.68, "Cl3": -0.62}, "work_function_eV": {"the_layer_alone": 4.77, "with_it": 4.91}, "wavenumbers_cm-1": "34i 59 72 108 127 150 222 261 270", "structure_Å": "Ni1 0.00 0.00 3.42; Cl2 1.95 -1.30 4.81; Cl3 -0.03 1.94 4.73; Si(l) -1.82 -1.11 2.63; Si(l) 0.11 -0.04 1.29; Si(l) 0.03 2.15 2.47; Si(l) 1.94 -1.14 2.64"}}, "notes": ["Where a top lies below the reactants or the products, the barrier is only the rise to the higher of those."], "doubts": ["Some of these results are doubtful; see the notes after them."], "notes_on_the_results": {"doubts": ["In rev-vdW-DF2 2 of 5 starts of NiCl2* didn't stay as they were. The lowest of those became NiCl* + Cl*, 0.33 eV below the given state, which may be short-lived.", "On PET-MAD 85 of 112 starts of NiCl2* broke up, so it may split as it lands. Its state is only the lowest that stayed whole.", "On PET-MAD 18 of 48 starts of NiCl2* on the clean face broke up, so it may split as it lands. Its state is only the lowest that stayed whole.", "In rev-vdW-DF2 1 of 6 starts of NiCl* didn't stay as they were. The lowest of those became Ni* + Cl*, 0.12 eV below the given state, which may be short-lived."]}, "run_times": ["a search for a fragment's layers with the learned potential PET-MAD (129 atoms): 3,088 s on 16 vCPUs (AMD EPYC).", "anneals by molecular dynamics, and relaxations with a learned potential, and not DFT (126 atoms): 99 s on one shared H100.", "relaxations with a learned potential, and not DFT (126 atoms): 1 s on one shared H100.", "rev-vdW-DF2 relaxation of a slab in our DFT code, 2 runs (126 atoms): 89 to 96 s each on 16 vCPUs (AMD EPYC, Intel Xeon).", "rev-vdW-DF2 single point on a slab in our DFT code, with a search for lower electronic states, 4 runs (126 to 129 atoms): 62 to 987 s each on 16 vCPUs (AMD EPYC, Intel Xeon).", "a search for a fragment's poses with the learned potential PET-MAD (129 atoms): 1,351 s on 16 vCPUs (AMD EPYC).", "a search for a step's saddles with the learned potential PET-MAD (129 atoms): 1,861 s on 16 vCPUs (Intel Xeon).", "rev-vdW-DF2 search for a saddle and its ends in our DFT code, with the learned potential PET-MAD choosing the steps (129 atoms): 2,904 s on 16 vCPUs (Intel Xeon).", "r²SCAN+rVV10 single point on a slab in our DFT code, with a search for lower electronic states, 2 runs (126 to 129 atoms): 165 to 443 s each on 16 vCPUs (AMD EPYC, Intel Xeon).", "optB88-vdW single point on a slab in our DFT code, with a search for lower electronic states, 2 runs (126 to 129 atoms): 143 to 166 s each on 16 vCPUs (Intel Xeon).", "RPBE single point on a slab in our DFT code, with a search for lower electronic states, 2 runs (126 to 129 atoms): 53 s each on 16 vCPUs (AMD EPYC).", "rev-vdW-DF2 force constants of an adsorbate by finite differences in our DFT code (129 atoms): 549 s on 16 vCPUs (Intel Xeon)."]}